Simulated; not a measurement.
{"material": "amorphous Tb₂O₃ on Si", "family": "amorphous insulators on silicon, germanium and other cubic channels", "design": {"channel": "Si", "host": "Tb", "guest": null, "share": 0.2, "nitrogen": 0}, "what": "one periodic stack of amorphous Tb₂O₃ and Si(001), with two interfaces", "formula": "Tb42O79Si88", "method": "A stack is periodic, with two abrupt interfaces on Si(001), and has no native oxide, interlayer, hydrogen or fixed charge. The insulator has just enough extra anions to take the electrons of the faces' cut bonds. The insulator was melted and quenched between the faces by the learned potential PET-MAD, with every mass set to 25 u, under restraints that keep the channel whole, its back bonds free of anions, the anions apart and the film unpolarised. Then r²SCAN relaxed it for up to about eight steps at one k-point, with the channel's inner planes held, and lined up the two sides by the potentials at their atoms. The insulator's edges are medians over 6 cells of the glass alone, which PET-MAD quenched and r²SCAN relaxed. They are from PBE0 with 1/ε∞ of exact exchange, in one snapshot of PET-MAD's zero-point and 300 K vibrations. The channel's edges are HSE06's at r²SCAN's lattice, with the valence edge raised as spin–orbit coupling raises r²SCAN's. The code is our DFT code, but for the channel's lattice and spin–orbit shift and the glass's ε∞, which are VASP's.", "check_against_measurements": {"summary": "This method failed its check, against internal photoemission from one group on 12 channels and photoemission from seven groups on silicon. Between channels, a change in the insulator's conduction edge over the channel's valence edge was 0.68 eV off (root mean square), where 0.5 was allowed and predicting no change gives 0.70. A change of insulator was 0.69 eV off for electrons, against 0.64, and 0.87 for holes, against 0.92. Without silica, both were about twice as far off as predicting no change. Against internal photoemission, the conduction edges of insulators other than silica lay 0.5 eV too low on silicon, on average, and 0.5 eV too high on germanium. Barriers for holes were 0.7 eV too high on average, and Al₂O₃'s and HfO₂'s on silicon 0.9 to 2.3 eV too high. Nine of the alloy channels weren't compared, SiGe among them. The channel's gap, which the barrier for electrons subtracts, is unchecked, as are the density, the permittivity and the bonds.", "properties": {}}, "known_limit": "Where our DFT code holds a lanthanide's 4f shell in the core, it uses pslibrary's PAW files with an added f projector. That projector was set by agreement with VASP, so a repeat in VASP isn't wholly independent.", "caveats": ["The potential feels no long-range field, and it sets where the ions near the interface end up, and so the interface's dipole. Melting eight pairs again in r²SCAN moved their mean barriers by up to 0.7 eV, and the standard errors leave that out.", "A stack has a gap if r²SCAN gives it over 0.3 eV at its one k-point. The others are averaged in, and the mean is unsound if they are the majority.", "The learned potential treated Tb as Y. DFT has Tb with its 4f shell in the core, so the edges leave out any 4f levels.", "By our own rule, a cell is partly crystallised if its cations' strongest Bragg peak is over half a perfect crystal's. Glassy ones have 0.15 to 0.4 of it, and some lie between.", "The hybrid's gaps of these glasses can miss those of real films by about 2 eV either way. Silica's is 9.9 eV against a measured 8.9 (Afanas'ev and Stesmans, 2000)."], "this_stack": {"electron_barrier_ev": 1.219, "hole_barrier_ev": 2.822, "r2scan_gap_at_one_k_point_ev": 1.127}, "mean_of_all_stacks": {"electron_barrier_ev": 1.455, "hole_barrier_ev": 2.587, "percent_with_a_gap": 100.0}, "partly_crystallised": false, "strongest_bragg_peak_of_the_cations": 0.392, "mean_atom_of_the_channel_faces": {"bonds_to_insulator_anions": 2.062, "bonds_to_insulator_cations": 0.0, "bonds_along_the_face": 0.0, "share_with_under_four_bonds": 0.0}, "largest_force_left_ev_angstrom": 0.291, "quench_ps": 13.8, "structure_from_learned_potential": {"lattice_angstrom": [[10.88, 0.0, 0.0], [0.0, 10.88, 0.0], [0.0, 0.0, 30.675]], "sites_fractional": [["Si", 0.0171, 0.0287, 0.449], ["Si", 0.2325, 0.2301, 0.4433], ["Si", 0.0091, 0.5359, 0.4462], ["Si", 0.2363, 0.7256, 0.4481], ["Si", 0.5055, 0.0339, 0.4422], ["Si", 0.724, 0.2402, 0.4403], ["Si", 0.5299, 0.5276, 0.4399], ["Si", 0.7308, 0.7485, 0.444], ["Si", 0.1191, 0.3814, 0.4041], ["Si", 0.3678, 0.1299, 0.3953], ["Si", 0.1263, 0.8785, 0.4054], ["Si", 0.3748, 0.6277, 0.3997], ["Si", 0.6275, 0.3825, 0.3952], ["Si", 0.8757, 0.128, 0.4016], ["Si", 0.6175, 0.885, 0.4013], ["Si", 0.8752, 0.6407, 0.3991], ["Si", 0.9996, 0.2544, 0.3566], ["Si", 0.2467, 0.9955, 0.3552], ["Si", 0.0051, 0.7585, 0.3558], ["Si", 0.2495, 0.4978, 0.3565], ["Si", 0.4992, 0.2539, 0.3534], ["Si", 0.7513, 0.0014, 0.3562], ["Si", 0.4993, 0.7542, 0.3555], ["Si", 0.7574, 0.5069, 0.3541], ["Si", 0.125, 0.125, 0.3103], ["Si", 0.375, 0.375, 0.3103], ["Si", 0.125, 0.625, 0.3103], ["Si", 0.375, 0.875, 0.3103], ["Si", 0.625, 0.125, 0.3103], ["Si", 0.875, 0.375, 0.3103], ["Si", 0.625, 0.625, 0.3103], ["Si", 0.875, 0.875, 0.3103], ["Si", 0.0, 0.0, 0.266], ["Si", 0.25, 0.25, 0.266], ["Si", 0.0, 0.5, 0.266], ["Si", 0.25, 0.75, 0.266], ["Si", 0.5, 0.0, 0.266], ["Si", 0.75, 0.25, 0.266], ["Si", 0.5, 0.5, 0.266], ["Si", 0.75, 0.75, 0.266], ["Si", 0.125, 0.375, 0.2217], ["Si", 0.375, 0.125, 0.2217], ["Si", 0.125, 0.875, 0.2217], ["Si", 0.375, 0.625, 0.2217], ["Si", 0.625, 0.375, 0.2217], ["Si", 0.875, 0.125, 0.2217], ["Si", 0.625, 0.875, 0.2217], ["Si", 0.875, 0.625, 0.2217], ["Si", 0.0, 0.25, 0.1773], ["Si", 0.25, 0.0, 0.1773], ["Si", 0.0, 0.75, 0.1773], ["Si", 0.25, 0.5, 0.1773], ["Si", 0.5, 0.25, 0.1773], ["Si", 0.75, 0.0, 0.1773], ["Si", 0.5, 0.75, 0.1773], ["Si", 0.75, 0.5, 0.1773], ["Si", 0.125, 0.125, 0.133], ["Si", 0.375, 0.375, 0.133], ["Si", 0.125, 0.625, 0.133], ["Si", 0.375, 0.875, 0.133], ["Si", 0.625, 0.125, 0.133], ["Si", 0.875, 0.375, 0.133], ["Si", 0.625, 0.625, 0.133], ["Si", 0.875, 0.875, 0.133], ["Si", 0.0008, 0.0008, 0.0899], ["Si", 0.2535, 0.248, 0.087], ["Si", 0.0035, 0.4972, 0.0874], ["Si", 0.2543, 0.7442, 0.0867], ["Si", 0.5037, 0.995, 0.0864], ["Si", 0.7537, 0.2468, 0.0865], ["Si", 0.5045, 0.4928, 0.0895], ["Si", 0.7494, 0.7503, 0.0894], ["Si", 0.1257, 0.37, 0.0404], ["Si", 0.3806, 0.1216, 0.0424], ["Si", 0.1191, 0.8708, 0.0463], ["Si", 0.3824, 0.6106, 0.0419], ["Si", 0.6137, 0.3596, 0.0439], ["Si", 0.888, 0.1231, 0.0413], ["Si", 0.6289, 0.866, 0.0405], ["Si", 0.8764, 0.6277, 0.0464], ["Si", 0.0335, 0.2237, 0.9912], ["Si", 0.2291, 0.0082, 0.0036], ["Si", 0.9819, 0.7661, 0.999], ["Si", 0.2778, 0.4644, 0.9963], ["Si", 0.4756, 0.2427, 0.983], ["Si", 0.7812, 0.9757, 0.0007], ["Si", 0.5299, 0.708, 0.9963], ["Si", 0.7378, 0.504, 0.0087], ["O", 0.7511, 0.5817, 0.7962], ["O", 0.9337, 0.5088, 0.4908], ["Tb", 0.2825, 0.0787, 0.9066], ["O", 0.0791, 0.5347, 0.7813], ["O", 0.2005, 0.0523, 0.5651], ["Tb", 0.0209, 0.5224, 0.5577], ["Tb", 0.2603, 0.2242, 0.7079], ["O", 0.88, 0.8686, 0.9823], ["O", 0.2364, 0.2338, 0.6285], ["O", 0.6182, 0.0044, 0.8037], ["Tb", 0.1888, 0.7187, 0.6172], ["O", 0.0264, 0.3216, 0.5614], ["O", 0.325, 0.2408, 0.8637], ["O", 0.1427, 0.2356, 0.7664], ["Tb", 0.5106, 0.2808, 0.5123], ["Tb", 0.9566, 0.2793, 0.7417], ["Tb", 0.7644, 0.15, 0.8111], ["Tb", 0.8802, 0.899, 0.5519], ["O", 0.8827, 0.9753, 0.8074], ["O", 0.125, 0.1324, 0.4598], ["O", 0.6214, 0.2378, 0.5703], ["O", 0.6996, 0.8461, 0.8908], ["O", 0.2227, 0.7141, 0.6862], ["O", 0.2665, 0.9269, 0.9597], ["O", 0.7256, 0.8202, 0.7454], ["O", 0.809, 0.4463, 0.5766], ["Tb", 0.8973, 0.4137, 0.6469], ["O", 0.0023, 0.2885, 0.9446], ["Tb", 0.0854, 0.0563, 0.631], ["O", 0.98, 0.2301, 0.6693], ["O", 0.8399, 0.5225, 0.8947], ["O", 0.4437, 0.5783, 0.6383], ["Tb", 0.8289, 0.2546, 0.552], ["O", 0.9073, 0.4589, 0.7162], ["Tb", 0.2599, 0.7362, 0.9375], ["O", 0.3947, 0.3579, 0.5651], ["O", 0.3061, 0.2645, 0.488], ["O", 0.0562, 0.6985, 0.9585], ["O", 0.4736, 0.9733, 0.5913], ["Tb", 0.752, 0.603, 0.5289], ["O", 0.933, 0.7344, 0.8374], ["Tb", 0.0516, 0.8958, 0.8368], ["O", 0.6054, 0.1475, 0.4523], ["Tb", 0.5721, 0.9506, 0.7308], ["Tb", 0.8836, 0.7471, 0.6375], ["Tb", 0.608, 0.0198, 0.9074], ["O", 0.5671, 0.6991, 0.839], ["O", 0.1207, 0.0747, 0.8636], ["O", 0.9315, 0.7152, 0.7085], ["O", 0.0489, 0.8565, 0.6041], ["Tb", 0.409, 0.3937, 0.9008], ["O", 0.3537, 0.3423, 0.9771], ["O", 0.1278, 0.6238, 0.4612], ["Tb", 0.9223, 0.898, 0.7382], ["Tb", 0.2083, 0.2437, 0.5543], ["O", 0.0941, 0.462, 0.8693], ["O", 0.9552, 0.9886, 0.4939], ["O", 0.3345, 0.6943, 0.774], ["Tb", 0.2614, 0.8772, 0.7283], ["O", 0.103, 0.8739, 0.77], ["O", 0.357, 0.7604, 0.5803], ["O", 0.4806, 0.806, 0.6908], ["O", 0.4744, 0.3268, 0.6587], ["Tb", 0.7551, 0.613, 0.726], ["Tb", 0.2205, 0.5918, 0.8245], ["Tb", 0.4534, 0.1376, 0.8091], ["Tb", 0.9206, 0.5292, 0.8277], ["O", 0.2395, 0.7666, 0.8675], ["O", 0.7261, 0.3141, 0.6564], ["O", 0.2091, 0.032, 0.6871], ["O", 0.5689, 0.5036, 0.7336], ["O", 0.8235, 0.4358, 0.9732], ["O", 0.5658, 0.3239, 0.9501], ["Tb", 0.3089, 0.4228, 0.6308], ["Tb", 0.0082, 0.4926, 0.9343], ["O", 0.1429, 0.1183, 0.9793], ["O", 0.3983, 0.9522, 0.7728], ["O", 0.6386, 0.6267, 0.4567], ["O", 0.4482, 0.0152, 0.4898], ["O", 0.697, 0.1745, 0.8775], ["O", 0.3771, 0.4865, 0.8393], ["Tb", 0.7352, 0.3404, 0.9149], ["O", 0.7183, 0.0551, 0.9632], ["O", 0.5815, 0.6093, 0.5651], ["O", 0.0309, 0.5729, 0.6342], ["O", 0.773, 0.7876, 0.4926], ["Tb", 0.5667, 0.4969, 0.8103], ["O", 0.3089, 0.7544, 0.4933], ["Tb", 0.3399, 0.9289, 0.5411], ["O", 0.7882, 0.1632, 0.736], ["Tb", 0.5958, 0.2873, 0.7188], ["O", 0.4244, 0.9923, 0.8682], ["O", 0.4317, 0.182, 0.739], ["O", 0.9224, 0.9602, 0.6727], ["Tb", 0.612, 0.4602, 0.6202], ["O", 0.88, 0.0881, 0.5888], ["Tb", 0.6585, 0.6551, 0.9049], ["Tb", 0.8013, 0.1141, 0.6593], ["O", 0.4469, 0.1318, 0.9471], ["O", 0.5989, 0.2867, 0.7949], ["O", 0.6041, 0.0796, 0.6747], ["Tb", 0.4165, 0.8233, 0.8274], ["O", 0.4848, 0.4716, 0.4865], ["O", 0.5957, 0.4649, 0.8828], ["O", 0.9046, 0.6906, 0.5619], ["O", 0.4722, 0.728, 0.9466], ["Tb", 0.0847, 0.5788, 0.7137], ["Tb", 0.391, 0.5906, 0.541], ["Tb", 0.5388, 0.7913, 0.6179], ["O", 0.2512, 0.4496, 0.6991], ["Tb", 0.7465, 0.815, 0.821], ["O", 0.2492, 0.5275, 0.9474], ["Tb", 0.4976, 0.1535, 0.6197], ["Tb", 0.4064, 0.6121, 0.7092], ["O", 0.7408, 0.2986, 0.4888], ["Tb", 0.1158, 0.2634, 0.8372], ["O", 0.7339, 0.8437, 0.6038], ["O", 0.6454, 0.6099, 0.9814], ["O", 0.9188, 0.3003, 0.8143], ["O", 0.2166, 0.5457, 0.5742], ["O", 0.7445, 0.5886, 0.6532]]}, "structure_after_r2scan": {"lattice_angstrom": [[10.88, 0.0, 0.0], [0.0, 10.88, 0.0], [0.0, 0.0, 30.675]], "sites_fractional": [["Si", 0.0155, 0.0331, 0.4493], ["Si", 0.2327, 0.23, 0.4428], ["Si", 0.0149, 0.529, 0.4446], ["Si", 0.2384, 0.7197, 0.4476], ["Si", 0.5111, 0.0328, 0.4411], ["Si", 0.7294, 0.2422, 0.4372], ["Si", 0.5322, 0.5168, 0.4399], ["Si", 0.7331, 0.7392, 0.4437], ["Si", 0.1227, 0.3792, 0.4024], ["Si", 0.3682, 0.127, 0.3957], ["Si", 0.1265, 0.877, 0.4076], ["Si", 0.3766, 0.6219, 0.4], ["Si", 0.6282, 0.3802, 0.3929], ["Si", 0.88, 0.1283, 0.3998], ["Si", 0.62, 0.8794, 0.4021], ["Si", 0.8775, 0.6356, 0.399], ["Si", 0.0016, 0.2544, 0.3551], ["Si", 0.2453, 0.9938, 0.3555], ["Si", 0.0057, 0.7582, 0.3562], ["Si", 0.2506, 0.4974, 0.3554], ["Si", 0.4975, 0.2515, 0.3528], ["Si", 0.7511, 0.0001, 0.3562], ["Si", 0.4993, 0.7518, 0.3556], ["Si", 0.7578, 0.5068, 0.3532], ["Si", 0.125, 0.125, 0.3103], ["Si", 0.375, 0.375, 0.3103], ["Si", 0.125, 0.625, 0.3103], ["Si", 0.375, 0.875, 0.3103], ["Si", 0.625, 0.125, 0.3103], ["Si", 0.875, 0.375, 0.3103], ["Si", 0.625, 0.625, 0.3103], ["Si", 0.875, 0.875, 0.3103], ["Si", 0.0, 0.0, 0.266], ["Si", 0.25, 0.25, 0.266], ["Si", 0.0, 0.5, 0.266], ["Si", 0.25, 0.75, 0.266], ["Si", 0.5, 0.0, 0.266], ["Si", 0.75, 0.25, 0.266], ["Si", 0.5, 0.5, 0.266], ["Si", 0.75, 0.75, 0.266], ["Si", 0.125, 0.375, 0.2217], ["Si", 0.375, 0.125, 0.2217], ["Si", 0.125, 0.875, 0.2217], ["Si", 0.375, 0.625, 0.2217], ["Si", 0.625, 0.375, 0.2217], ["Si", 0.875, 0.125, 0.2217], ["Si", 0.625, 0.875, 0.2217], ["Si", 0.875, 0.625, 0.2217], ["Si", 0.0, 0.25, 0.1773], ["Si", 0.25, 0.0, 0.1773], ["Si", 0.0, 0.75, 0.1773], ["Si", 0.25, 0.5, 0.1773], ["Si", 0.5, 0.25, 0.1773], ["Si", 0.75, 0.0, 0.1773], ["Si", 0.5, 0.75, 0.1773], ["Si", 0.75, 0.5, 0.1773], ["Si", 0.125, 0.125, 0.133], ["Si", 0.375, 0.375, 0.133], ["Si", 0.125, 0.625, 0.133], ["Si", 0.375, 0.875, 0.133], ["Si", 0.625, 0.125, 0.133], ["Si", 0.875, 0.375, 0.133], ["Si", 0.625, 0.625, 0.133], ["Si", 0.875, 0.875, 0.133], ["Si", 0.9976, 0.0016, 0.09], ["Si", 0.2532, 0.247, 0.0871], ["Si", 0.0022, 0.4985, 0.0872], ["Si", 0.25, 0.7491, 0.0881], ["Si", 0.5001, 0.998, 0.0863], ["Si", 0.7482, 0.2519, 0.0876], ["Si", 0.5021, 0.4967, 0.0897], ["Si", 0.7478, 0.7522, 0.0894], ["Si", 0.1263, 0.3703, 0.0409], ["Si", 0.3734, 0.119, 0.0405], ["Si", 0.1143, 0.8693, 0.0465], ["Si", 0.3769, 0.6212, 0.0446], ["Si", 0.6085, 0.3622, 0.0439], ["Si", 0.8766, 0.1249, 0.0438], ["Si", 0.6256, 0.8707, 0.041], ["Si", 0.8715, 0.6265, 0.0461], ["Si", 0.0197, 0.2228, 0.9964], ["Si", 0.2167, 0.0095, 0.0028], ["Si", 0.9763, 0.7649, 0.9995], ["Si", 0.2768, 0.4772, 0.999], ["Si", 0.4648, 0.2507, 0.987], ["Si", 0.7764, 0.9784, 0.0001], ["Si", 0.52, 0.7181, 0.9977], ["Si", 0.7262, 0.5112, 0.0081], ["O", 0.7689, 0.5514, 0.7939], ["O", 0.9445, 0.4874, 0.489], ["Tb", 0.2972, 0.0562, 0.9011], ["O", 0.1115, 0.4824, 0.7794], ["O", 0.2135, 0.0295, 0.5632], ["Tb", 0.0377, 0.5122, 0.5547], ["Tb", 0.2849, 0.1956, 0.7031], ["O", 0.8785, 0.8729, 0.9845], ["O", 0.2327, 0.2134, 0.6279], ["O", 0.6414, 0.96, 0.8104], ["Tb", 0.209, 0.6929, 0.6172], ["O", 0.0329, 0.3121, 0.5669], ["O", 0.3493, 0.2097, 0.8533], ["O", 0.1566, 0.2008, 0.758], ["Tb", 0.519, 0.254, 0.5089], ["Tb", 0.9686, 0.2393, 0.7352], ["Tb", 0.7894, 0.115, 0.809], ["Tb", 0.8909, 0.879, 0.5494], ["O", 0.9007, 0.9378, 0.8068], ["O", 0.1248, 0.135, 0.4623], ["O", 0.6453, 0.2046, 0.5641], ["O", 0.7415, 0.7968, 0.8908], ["O", 0.2389, 0.6853, 0.6865], ["O", 0.2542, 0.9304, 0.9588], ["O", 0.7431, 0.7865, 0.7439], ["O", 0.8143, 0.4237, 0.5747], ["Tb", 0.9313, 0.3631, 0.638], ["O", 0.9667, 0.2834, 0.9512], ["Tb", 0.1033, 0.029, 0.6291], ["O", 0.9912, 0.1845, 0.6652], ["O", 0.8624, 0.5028, 0.8876], ["O", 0.4565, 0.5549, 0.6362], ["Tb", 0.8422, 0.23, 0.5452], ["O", 0.9275, 0.4235, 0.7089], ["Tb", 0.2545, 0.7345, 0.9382], ["O", 0.4078, 0.2872, 0.5676], ["O", 0.3057, 0.2698, 0.4868], ["O", 0.043, 0.6995, 0.9574], ["O", 0.4956, 0.9489, 0.5887], ["Tb", 0.7606, 0.5719, 0.5242], ["O", 0.9703, 0.6941, 0.8283], ["Tb", 0.0749, 0.8693, 0.8338], ["O", 0.617, 0.1418, 0.4487], ["Tb", 0.594, 0.9238, 0.7296], ["Tb", 0.9011, 0.7257, 0.6359], ["Tb", 0.645, 0.9685, 0.8976], ["O", 0.5904, 0.6604, 0.8414], ["O", 0.1349, 0.0584, 0.8581], ["O", 0.9499, 0.6829, 0.7073], ["O", 0.0671, 0.8256, 0.5994], ["Tb", 0.4309, 0.3501, 0.8999], ["O", 0.3847, 0.3853, 0.9802], ["O", 0.1284, 0.6208, 0.463], ["Tb", 0.9398, 0.8681, 0.7366], ["Tb", 0.2124, 0.2208, 0.552], ["O", 0.1102, 0.4305, 0.8696], ["O", 0.9431, 0.0055, 0.494], ["O", 0.3545, 0.6646, 0.7746], ["Tb", 0.2864, 0.8511, 0.7262], ["O", 0.1247, 0.8554, 0.7669], ["O", 0.3738, 0.7445, 0.5803], ["O", 0.496, 0.7811, 0.6908], ["O", 0.4874, 0.2992, 0.6576], ["Tb", 0.7717, 0.5817, 0.7226], ["Tb", 0.2355, 0.5666, 0.8255], ["Tb", 0.4793, 0.1059, 0.8077], ["Tb", 0.9416, 0.4865, 0.8224], ["O", 0.2529, 0.7505, 0.8664], ["O", 0.7468, 0.2892, 0.6529], ["O", 0.2361, 0.0016, 0.6825], ["O", 0.5871, 0.4695, 0.732], ["O", 0.7965, 0.4651, 0.9644], ["O", 0.5814, 0.2783, 0.9541], ["Tb", 0.3264, 0.3958, 0.6269], ["Tb", 0.015, 0.4822, 0.9326], ["O", 0.1221, 0.1165, 0.9829], ["O", 0.4246, 0.9198, 0.7732], ["O", 0.6382, 0.6196, 0.4567], ["O", 0.4588, 0.0293, 0.4909], ["O", 0.7191, 0.1409, 0.8747], ["O", 0.3946, 0.4632, 0.8412], ["Tb", 0.7534, 0.2867, 0.9221], ["O", 0.7205, 0.0481, 0.9583], ["O", 0.5952, 0.5972, 0.5638], ["O", 0.0479, 0.5478, 0.6304], ["O", 0.7818, 0.7723, 0.4923], ["Tb", 0.5854, 0.462, 0.81], ["O", 0.3176, 0.7462, 0.4922], ["Tb", 0.358, 0.9141, 0.54], ["O", 0.8032, 0.1118, 0.7328], ["Tb", 0.6164, 0.2515, 0.7148], ["O", 0.4503, 0.9628, 0.8706], ["O", 0.4533, 0.1458, 0.7374], ["O", 0.9442, 0.9241, 0.6696], ["Tb", 0.6354, 0.4461, 0.62], ["O", 0.9014, 0.0684, 0.5848], ["Tb", 0.6921, 0.6035, 0.9067], ["Tb", 0.8114, 0.0652, 0.6511], ["O", 0.3863, 0.1807, 0.9452], ["O", 0.624, 0.2506, 0.7917], ["O", 0.6155, 0.0549, 0.6719], ["Tb", 0.4409, 0.7901, 0.8279], ["O", 0.4959, 0.4548, 0.4869], ["O", 0.6192, 0.4156, 0.8828], ["O", 0.9042, 0.6677, 0.5607], ["O", 0.4581, 0.7455, 0.9503], ["Tb", 0.1024, 0.5433, 0.712], ["Tb", 0.4046, 0.59, 0.5363], ["Tb", 0.562, 0.7668, 0.6181], ["O", 0.2707, 0.4227, 0.6956], ["Tb", 0.7738, 0.7656, 0.8193], ["O", 0.226, 0.5327, 0.9523], ["Tb", 0.5161, 0.1346, 0.6131], ["Tb", 0.4237, 0.5808, 0.7082], ["O", 0.7436, 0.3012, 0.4858], ["Tb", 0.1426, 0.2424, 0.8279], ["O", 0.7573, 0.8508, 0.6071], ["O", 0.6292, 0.6154, 0.9835], ["O", 0.9392, 0.2672, 0.8083], ["O", 0.2397, 0.5222, 0.5697], ["O", 0.734, 0.5981, 0.6508]]}, "definitions": "The barrier for holes is the channel's valence edge less the insulator's, and that for electrons is the insulator's conduction edge less the channel's. By our own rule, the glass's valence edge passes over one filled level for every 20 anions, which in oxides usually puts it 0.2 to 0.7 eV under the highest, and with nitrogen can put it further. Its conduction edge passes over up to as many empty levels that are spread over fewer than ten atoms.", "run_times": ["r²SCAN and HSE06 on the channel's crystal in our DFT code (8 atoms): 26 s on 16 vCPUs (Intel Xeon).", "melt, quench and vibrations of the glass with PET-MAD, 6 runs (95 atoms): 2,027 to 2,539 s each on 4 vCPUs (AMD EPYC).", "r²SCAN relaxation of the glass in our DFT code, 6 runs (95 atoms): 109 to 561 s each on 16 vCPUs (AMD EPYC, Intel Xeon).", "levels of the glass in our DFT code, once with HSE06 and twice with dielectric-dependent PBE0, 6 runs (95 atoms): 208 to 405 s each on 16 vCPUs (AMD EPYC).", "melt and quench of the insulator on the channel with PET-MAD, 10 runs (209 atoms): 478 to 1,571 s each on 16 vCPUs (AMD EPYC, Intel Xeon).", "r²SCAN relaxation of the stack in our DFT code, 10 runs (209 atoms): 155 to 253 s each on 16 vCPUs (AMD EPYC, Intel Xeon)."]}